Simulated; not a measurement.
{"formula": "Ba2B2O5", "space_group": "P2_1/c", "property": "electronic permittivity and Born charges", "method": {"name": "HSE06 perturbation theory, with the ions held, on the structure from r²SCAN", "program": "dft", "known_error": "In our tests of HSE06 on 19 crystals without moments, the electronic permittivity was typically 2% from the measured one, and at worst 35% too low."}, "notes": ["The indices and the reflectance, at normal incidence, hold well below the gap and above the vibrations, and the polarisability is by Clausius and Mossotti's relation. A single permittivity is a mean over directions, and the single index and the reflectance follow from the mean electronic permittivity. The principal indices are listed lowest first, and the birefringence is their spread.", "Tensors have x along a and y in the plane of a and b, and a Born tensor is that of the atom at its site's listed position, with a row for each direction of the field. An element's sites are numbered in the structure's order.", "The structure's stability wasn't tested in HSE06.", "The remaining notes are on the crystal's structure and ground state.", "The gap in r²SCAN is typically 20 to 30% too narrow, by our tests."], "values": {"electronic_permittivity": 2.75, "refractive_index": 1.66, "principal_refractive_indices": [1.605, 1.682, 1.689], "birefringence": 0.085, "reflectance_below_the_gap": 0.061, "electronic_polarisability_Å3_per_formula_unit": 12.6, "electronic_permittivity_tensor": [[2.65, 0, -0.12], [0, 2.85, 0], [-0.12, 0, 2.75]], "born_charges_e": [{"site": "Ba1", "mean": 2.64, "tensor": [[2.71, -0.03, -0.02], [0.01, 2.6, 0.1], [-0.03, 0.19, 2.6]]}, {"site": "Ba2", "mean": 2.63, "tensor": [[2.75, -0.1, 0.14], [-0.07, 2.62, 0], [0.15, -0.01, 2.51]]}, {"site": "B1", "mean": 2.11, "tensor": [[1.16, -0.24, -0.96], [-0.18, 3.01, -0.28], [-1.01, -0.23, 2.16]]}, {"site": "B2", "mean": 2.05, "tensor": [[1.17, 0.09, -1.03], [0.19, 2.85, 0.06], [-1.11, 0.18, 2.13]]}, {"site": "O1", "mean": -1.92, "tensor": [[-1.59, 0.26, 0.33], [0.26, -1.95, -0.32], [0.36, -0.34, -2.22]]}, {"site": "O2", "mean": -1.91, "tensor": [[-1.47, -0.1, 0.04], [-0.09, -2.69, -0.04], [0.01, -0.09, -1.56]]}, {"site": "O3", "mean": -1.79, "tensor": [[-1.43, -0.26, 0.97], [-0.3, -1.55, 0.21], [1.03, 0.15, -2.4]]}, {"site": "O4", "mean": -1.87, "tensor": [[-1.61, -0.07, 0.24], [-0.08, -2.49, 0.24], [0.27, 0.29, -1.51]]}, {"site": "O5", "mean": -1.93, "tensor": [[-1.7, 0.43, 0.29], [0.45, -2.4, -0.2], [0.33, -0.23, -1.7]]}]}, "structure": {"cell": {"a": 8.467, "b": 5.517, "c": 12.229, "beta": 92.04}, "sites": [["Ba", "4e", 0.1164, 0.0337, 0.3661], ["Ba", "4e", 0.3793, 0.5761, 0.1531], ["B", "4e", 0.1604, 0.0334, 0.079], ["B", "4e", 0.3354, 0.5598, 0.4048], ["O", "4e", 0.1056, 0.6103, 0.6598], ["O", "4e", 0.1483, 0.2222, 0.5731], ["O", "4e", 0.2433, 0.6033, 0.4982], ["O", "4e", 0.3555, 0.1615, 0.8603], ["O", "4e", 0.3904, 0.7329, 0.8586]], "relaxed_in": "r²SCAN", "starting_structure": "a calculated one from the Materials Project"}, "ground_state": {"method": "r²SCAN", "program": "dft", "energy_above_hull_meV_per_atom": 4, "magnetic_order": "none"}, "run_times": {"this_property": ["HSE06 single point (36 atoms, 6 k-points): 13 s on 16 vCPUs (AMD EPYC).", "HSE06 DFPT permittivity and Born charges with their ground state (36 atoms, 6 k-points, further k-points of its own for the field's response): 2.4 min on 16 vCPUs (Intel Xeon).", "Together these used 41 vCPU-minutes."]}}